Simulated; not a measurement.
{"formula": "LiYb2Fe2N3", "space_group": "C2/c", "property": "plasma frequency and Fermi velocity", "method": {"name": "r²SCAN", "program": "The DFT code and BoltzTraP2 26.3.1", "known_error": "In our tests on 28 metals, its plasma frequencies missed the measured ones by 13% in the median and were mostly too high, most of all in the magnets Fe and FeSn, at 1.7 and 2.6 times the measured."}, "notes": ["BoltzTraP2 interpolated the bands from 787 irreducible k-points. The sums over the Fermi surface are at 300 K, without spin–orbit coupling. The plasma frequency is Drude's, unscreened. All electrons are taken to have one mean free path λ, which isn't calculated. Correlations that make electrons heavier are left out.", "These are the figures of the magnetic order that is given, and can change much with that order.", "The remaining notes are on the crystal's structure and ground state.", "r²SCAN binds trivalent Yb too weakly, by about 0.6 eV for each Yb atom beyond its usual error, and divalent YbCl₂ by 0.4, in our tests against measurement.", "r²SCAN can give a metal moments that are too large, or that the real one lacks, and can choose the wrong order."], "caution": "Some of these results are doubtful; see the notes after them.", "values": {"plasma_frequency_eV": 0.61, "rms_fermi_velocity_1e5_m_per_s": 1.16, "resistivity_times_mean_free_path_1e-16_ohm_m2": 175, "lowest_plasma_frequency_eV": 0.41, "highest_plasma_frequency_eV": 0.78, "resistivity_times_mean_free_path_along_best_axis_1e-16_ohm_m2": 138, "resistivity_times_mean_free_path_along_worst_axis_1e-16_ohm_m2": 296}, "structure": {"cell": {"a": 6.191, "b": 10.727, "c": 6.204, "beta": 94.3}, "sites": [["Li", "4e", 0, 0.1858, 0.25], ["Yb", "8f", 0.2422, 0.0651, 0.9055], ["Fe", "8f", 0.1242, 0.2985, 0.606], ["N", "4e", 0, 0.5701, 0.25], ["N", "8f", 0.1369, 0.1284, 0.5333]], "relaxed_in": "r²SCAN", "starting_structure": "a guess, made by putting other elements into another crystal's structure, and relaxing or resizing it with learned potentials"}, "ground_state": {"method": "r²SCAN", "program": "dft", "energy_above_hull_meV_per_atom": 84, "magnetic_order": "antiferromagnetic"}, "notes_on_the_results": {"notes": ["The plasma frequency is 0.78 eV at 13° from [101], 0.59 at 13° from [10−1] and 0.41 along b, with a root mean square of 0.61. On their own k-mesh, these sums have 0.14 states per eV and atom at the Fermi level.", "The resistivity times λ is 138 × 10⁻¹⁶ Ω m² at 19° from the normal to the ab plane, 154 at 19° from a and 296 along b, with a harmonic mean of 175.", "r²SCAN puts ytterbium's filled 4f states too high, so the real crystal may be a semiconductor, with no Fermi surface.", "In this method it has few carriers, whose number rests on a slight overlap of the bands, so these figures are only rough.", "The remaining notes are on the crystal's structure and ground state.", "r²SCAN puts ytterbium's filled 4f states too high, which often closes a gap. In that functional the crystal's electrons nearly fill whole bands, so the real one may well be a semiconductor.", "Spin–orbit coupling takes the ground state's density of states at the Fermi level from 0.20 to 1.21 per eV per atom. So large a change may come from a sharp peak, and is then unreliable."]}, "run_times": {"this_property": ["r²SCAN single point with band energies, 6 runs (16 atoms, 8×8×8 k-mesh, spin-polarised): from 67 s (bands at 129 k-points) to 3.4 min (bands at 286 k-points) on 16 vCPUs, summing to 10 min.", "BoltzTraP2, band interpolation and Boltzmann transport, 3 runs (16 atoms, 60 bands): from 15 s (129 irreducible k-points) to 17 s (787 irreducible k-points) on 4 vCPUs (AMD EPYC), summing to 47 s.", "Together these used 2.8 vCPU-hours."]}}